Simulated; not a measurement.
{"formula": "BaAg2Zn", "space_group": "R-3m", "property": "electric field gradients and quadrupole couplings", "method": {"name": "r²SCAN", "program": "dft", "known_error": "In our tests on 74 crystals, 83 quadrupole couplings of various elements lay typically 10% from the measured ones, and within 25% four times in five, though small ones can be far off."}, "notes": ["The gradients are for atoms at rest. Vzz is the tensor's principal value of largest size. A coupling is the size of eQVzz/h, for the isotope's tabulated quadrupole moment Q (Stone, IAEA, INDC(NDS)-0833, 2021)."], "caution": "Some of these results are doubtful; see the notes after them.", "values": {"sites": {"Ba": {"Vzz_1e21_V_per_m2": -8.84, "asymmetry": 0.0, "isotope": "137Ba", "quadrupole_coupling_size_MHz": 50.5, "highest_NQR_line_MHz": 25.2}, "Ag": {"Vzz_1e21_V_per_m2": 11.3, "asymmetry": 0.0}, "Zn": {"Vzz_1e21_V_per_m2": 6.88, "asymmetry": 0.0, "Vzz_axis": "along c", "isotope": "67Zn", "quadrupole_coupling_size_MHz": 20.3, "highest_NQR_line_MHz": 6.08}}}, "structure": {"cell": {"a": 4.637, "c": 16.99}, "sites": [["Ba", "3a", 0, 0, 0], ["Ag", "6c", 0, 0, 0.1965], ["Zn", "3b", 0, 0, 0.5]], "relaxed_in": "r²SCAN", "starting_structure": "a calculated one from the Open Quantum Materials Database"}, "ground_state": {"method": "r²SCAN", "program": "dft", "energy_above_hull_meV_per_atom": 45, "magnetic_order": "none"}, "notes_on_the_results": {"notes": ["At Ba and Ag, a coarser mesh of k-points may change the gradient by up to a quarter, or by 0.04 × 10²¹ V/m² where it is small."]}, "run_times": {"this_property": ["r²SCAN single point with electric field gradients, 2 runs (4 atoms): 9 s (4,500 k-points) and 26 s (12,348 k-points) on 16 vCPUs (AMD EPYC)."]}}